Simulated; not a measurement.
{"formula": "CuScSb2S5", "space_group": "Cmc2_1", "property": "orbital make-up of the electronic states", "method": {"name": "r²SCAN+rVV10, with Löwdin's projections of the states", "program": "our DFT code", "known_error": "In our tests on 61 crystals, our DFT code and VASP agreed within 0.05 eV on a centre and 1 point on a share nine times in ten, but another choice of orbitals often changes a share by 10 to 60% of itself, and typically moves a centre by 0.1 eV, or by 0.3 for an early metal's d and 0.7 for a metal's p."}, "notes": ["Our DFT code projects the states on free atoms' orbitals, made orthogonal by Löwdin's method, and our own script averages over energy, so counts and shares are approximate.", "A shell's centre is the mean energy of the middle 80% of its filled states, over all its element's atoms, and its marks are the means around their 10% and 90% points. Its count includes its share of the bonds, so a formally empty shell has one too.", "Energies are from the valence-band top, and states are counted down to −12 eV, or −17 for Sc 3d, Sb 5s, Sb 5p and S 3p. A shell may have gaps between its marks, so its centre is a mean and needn't be a level. Weight in a distant band can pull a mark far out, and the centre too.", "The shares of the highest filled and the lowest empty state are means over any states that are degenerate with them. Those within 0.3 eV can differ, since a flatter band nearby can outweigh that state.", "The rest of the states lies in shells that aren't named, such as most elements' outer s, or in no orbital, as between the atoms. Most metals' empty p shells aren't projected on, so their neighbours' counts and shares take in part of that weight.", "The d shell of Sc is wide enough to take in part of the neighbours' states, so its weight in the filled states can be too high.", "These states are calculated without spin–orbit coupling, which would split Sb 5p.", "The remaining notes are on the crystal's structure and ground state.", "r²SCAN+rVV10 puts Cu's and Ag's filled d levels too high, so such a compound's gap is typically 0.6 to 1.1 eV too narrow, and can close."], "values": {"filled_shells": {"Cu 3d": {"electrons_per_atom": 9.7, "centre_eV": -2.08, "lower_mark_eV": -3.8, "upper_mark_eV": -0.7}, "Sc 3d": {"electrons_per_atom": 1.7, "centre_eV": null, "lower_mark_eV": null, "upper_mark_eV": -0.9}, "Sb 5s": {"electrons_per_atom": 1.9, "centre_eV": -8.74, "lower_mark_eV": -14.2, "upper_mark_eV": -2.1}, "Sb 5p": {"electrons_per_atom": 2.4, "centre_eV": null, "lower_mark_eV": null, "upper_mark_eV": -1.6}, "S 3p": {"electrons_per_atom": 4.7, "centre_eV": -3.3, "lower_mark_eV": -5.9, "upper_mark_eV": -1.1}}, "shares_within_0.3_eV_of_the_valence_band_top_percent": {"S 3p": 51, "Cu 3d": 36, "Sc 3d": 4, "Sb 5p": 4, "Sb 5s": 2, "the rest": 3}, "shares_within_0.3_eV_of_the_conduction_band_bottom_percent": {"Sb 5p": 56, "S 3p": 17, "Sc 3d": 4, "Sb 5s": 3, "Cu 3d": 2, "the rest": 18}, "shares_of_the_highest_filled_state_percent": {"S 3p": 51, "Cu 3d": 42, "Sc 3d": 5, "Sb 5p": 1, "the rest": 2}, "shares_of_the_lowest_empty_state_percent": {"Sb 5p": 57, "S 3p": 16, "Sb 5s": 3, "Cu 3d": 3, "Sc 3d": 2, "the rest": 19}}, "structure": {"cell": {"a": 3.777, "b": 17.925, "c": 11.718}, "sites": [["Cu", "4a", 0, 0.0737, 0], ["Sc", "4a", 0, 0.2997, 0.4495], ["Sb", "4a", 0, 0.3491, 0.7845], ["Sb", "4a", 0, 0.4123, 0.1866], ["S", "4a", 0, 0.0058, 0.163], ["S", "4a", 0, 0.1524, 0.4346], ["S", "4a", 0, 0.189, 0.0922], ["S", "4a", 0, 0.2115, 0.795], ["S", "4a", 0, 0.4412, 0.395]], "relaxed_in": "r²SCAN+rVV10", "starting_structure": "a calculated one from the Alexandria database"}, "ground_state": {"method": "r²SCAN+rVV10", "program": "our DFT code", "energy_above_hull_meV_per_atom": 16, "magnetic_order": "none"}, "notes_on_the_results": {"notes": ["Part of Sc 3d lies far down, among the s bands, which pull its lower mark down to −10.2 eV, and can pull its centre too, which comes out at −3.30 eV, so neither is given as a value.", "Part of Sb 5p lies far down, among the s bands, which pull its lower mark down to −12.6 eV, and can pull its centre too, which comes out at −4.91 eV, so neither is given as a value."]}, "run_times": {"this_property": ["Our DFT code, r²SCAN+rVV10 single point with density of states (18 atoms, 192 k-points, 1,125-point k-mesh for the density of states): 1.8 min on 16 vCPUs (AMD EPYC)."]}}